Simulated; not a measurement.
{"formula": "ScIn2F5", "space_group": "C2/c", "property": "effective masses", "method": {"name": "r²SCAN without spin–orbit coupling or phonons, as the bare bands' conductivity masses, averaged over each edge's carriers at 300 K", "program": "The DFT code and BoltzTraP2 26.3.1", "known_error": "In our tests against HSE06 with spin–orbit coupling, r²SCAN's mean masses were 8% off for the electrons of 12 semiconductors and 13% off for the holes of nine, which were mostly too light."}, "notes": ["A carrier's mass is the harmonic mean over directions.", "The distance to the next band is the least at one k-point, among the states within 0.1 eV of the edge.", "Coordinates of k are in the reciprocal axes of the conventional cell.", "The remaining notes are on the crystal's structure and ground state.", "The gap of a halide in r²SCAN is typically 25 to 35% too narrow, by our tests."], "structure": {"cell": {"a": 14.3, "b": 5.981, "c": 8.263, "beta": 124.32}, "sites": [["Sc", "4a", 0, 0, 0], ["In", "8f", 0.1914, 0.4986, 0.3573], ["F", "4e", 0, 0.0135, 0.25], ["F", "8f", 0.0907, 0.2813, 0.0781], ["F", "8f", 0.1464, 0.1755, 0.6461]], "relaxed_in": "r²SCAN", "starting_structure": "a calculated one from the Alexandria database"}, "values": {"electron_mass_mₑ": 0.55, "electron_masses_by_direction_mₑ": {"along b": 0.4, "at 3° from the normal to the bc plane": 0.58, "at 3° from c": 0.81}, "electron_density_of_states_mass_mₑ": 0.89, "effective_density_of_conduction_states_at_300_K_per_cm3": 2.1e+19, "conduction_bottom_at": "near k = (1, 0.24, 0)", "distance_to_the_next_conduction_band_eV": 0.65, "hole_mass_mₑ": 0.79, "hole_masses_by_direction_mₑ": {"along b": 0.35, "at 9° from the normal to the bc plane": 1.2, "at 9° from c": 10}, "hole_density_of_states_mass_mₑ": 1.7, "effective_density_of_valence_states_at_300_K_per_cm3": 5.8e+19, "valence_top_at": "Γ", "distance_to_the_next_valence_band_eV": 0.12}, "ground_state": {"method": "r²SCAN", "program": "dft", "energy_above_hull_meV_per_atom": 55, "magnetic_order": "none"}, "run_times": {"this_property": ["r²SCAN single point with band energies, 5 runs (16 atoms, 36 k-points): from 8 s (bands at 57 k-points) to 18 s (bands at 271 k-points) on 16 vCPUs (AMD EPYC), summing to 73 s.", "r²SCAN single point with band energies (16 atoms, 36 k-points, bands at 5 k-points): 7 s on 4 vCPUs (AMD EPYC).", "BoltzTraP2, band interpolation and Boltzmann transport (16 atoms, 3 bands, 557 irreducible k-points): 20 s on 4 vCPUs (Intel Xeon).", "Together these used 21 vCPU-minutes."]}}